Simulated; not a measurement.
{"step": "Hacac* → acac* + H*", "abbreviations": {"Hacac": "acetylacetone (enol), C5H8O2", "acac": "acetylacetonate, C5H7O2"}, "face": "θ-CuAl₂(001)", "about": "Part of a network of reactions for the thermal atomic layer deposition of CuAl2 on itself. The slab was cut from the crystal at rev-vdW-DF2's lattice (a = 6.044, c = 4.870 Å), and is 7.1 Å thick, with its lowest 55% of atoms held and Al outermost. In rev-vdW-DF2 it had the lowest surface energy of 29 endings of 9 low-index faces that aren't polar, each in its smallest cell, at chemical potentials midway between those of the film's equilibria with its two neighbouring solids. In rev-vdW-DF2's tests of this slab with Cl, CO and an adatom, a finer k-mesh than the energies' moved an energy of adsorption by up to 0.07 eV (5.8%), a wider cell (where the site was the same) by 0.02 eV (1.8%), and more held layers by 0.10 eV (8.0%), where the percentages are of those energies' mean size. The film is taken to be this form of the crystal, though it may grow in another, or be amorphous.", "method": "Plane-wave PAW DFT in our DFT code. rev-vdW-DF2 made the structures and vibrations, from starts that learned potentials proposed, and r²SCAN+rVV10, optB88-vdW and RPBE are single points on those structures. optB88-vdW is close kin to rev-vdW-DF2, so their agreement shows little, and RPBE has no dispersion, so it binds large fragments too weakly. A star marks what is adsorbed. Each fragment is alone in its cell on a clean face, where a film that grows is crowded and rough. Energies are electronic, with no zero-point energy unless they say so. The slab is Al64Cu24, with its lowest 48 atoms held, in a cell of 1.46 nm² by 25 Å, with a dipole correction. Its k-mesh is 3×3 for structures and 3×3 for energies, which are extrapolated from a Gaussian smearing of 0.2 eV. Each energy had a search for lower electronic states. rev-vdW-DF2's also tested for a magnet, and the other methods have spin only where it found one. Wavenumbers are with the slab held still, so by the reduced mass the stretch of a bond to one of its atoms is too low, by up to about half where that atom is much the lighter. Reactants and products are each at their lowest found, and apart, from runs that aren't among those timed here. Free molecules and solids were relaxed in rev-vdW-DF2 too, in cells and meshes of their own, and each method has one cutoff for them and the slab. Atoms count as bonded within 1.22 times the sum of their covalent radii plus 0.1 Å, and hollows of different stacking aren't told apart.", "search": "The learned potential PET-MAD began 18 scans and 40 guesses with the bonds half made, and refined the lowest, which it also tried at 24 other places. Another learned potential climbed from 32 copies of the lowest tops. DFT tried 2 of the lowest paths, and a lower one may exist. Moves between sites and conformers are taken to be faster than the step. One calculator jumped between all these structures, which is the likely cause of any warning on its trajectory's energy.", "known_errors": ["Against 15 barriers of small molecules on Ru, Rh, Ir and NiAl, derived from measurements (three are those of functionals that match molecular beams, one of them RPBE), the mean absolute error was 0.41 eV (46% of the mean size) in rev-vdW-DF2, 0.50 (55%) in r²SCAN+rVV10, 0.35 (39%) in optB88-vdW and 0.16 (18%) in RPBE. On average rev-vdW-DF2 put the 7 from the gas 0.56 eV (77%) too low, the 5 splittings on the surface 0.29 eV (31%) too low and the 3 recombinations 0.28 eV (22%) too high. In rev-vdW-DF2, 29 differences between them of over 0.2 eV (0.87 on average) were 58% off, and 86% had the right sign. So rev-vdW-DF2 missed our pass mark (0.2 eV and 25%, with differences under 50% off and 85% right in sign). RPBE met it. Trends between faces are barely tested. No measured case had a halogen, a precursor or a large ligand, or was on Mo or a silicide.", "A random 162 steps were searched again on PET-MAD alone, about three times as hard and from another seed. In rev-vdW-DF2 its top was over 0.1 eV lower (about 14% of a typical barrier) in 24, and that much higher in 11. Only 10 of the lower ones were converged saddles that lead to the products, and those were at most 0.5 eV lower.", "As a test of the program alone, VASP made r²SCAN+rVV10 single points on the same structures for 1099 steps of smaller fragments without spin. Its barriers differed from our DFT code's by a mean 0.004 eV (0.6% of their mean size), and by at most 0.03."], "outcome": "The top is a saddle that was converged on DFT's forces, with a negative curvature along its mode. DFT relaxations from its two sides gave the structures before and after it. Those could stop at 0.05 eV/Å, so either may be a shelf and no true minimum.", "top_above_the_reactants_eV": {"rev-vdW-DF2": 0.26, "r²SCAN+rVV10": 0.08, "optB88-vdW": 0.26, "RPBE": 0.4, "range": "0.32 eV, 128% of their mean size (0.18 eV without RPBE)"}, "top_above_the_free_molecule_eV": {"rev-vdW-DF2": -1.74, "r²SCAN+rVV10": -2.02, "optB88-vdW": -1.91, "RPBE": -0.36, "range": "1.66 eV, 110% of their mean size (0.28 eV without RPBE)", "signs": "agree"}, "reaction_energy_eV": {"rev-vdW-DF2": -0.84, "r²SCAN+rVV10": -0.92, "optB88-vdW": -1.0, "RPBE": -0.72, "range": "0.28 eV, 32% of their mean size (0.16 eV without RPBE)", "signs": "agree"}, "rates": {"about": "By transition-state theory, at kT/h over the highest in free energy of the top and the two sides, with no tunnelling, diffusion or count of equivalent paths. Where two fragments meet, a constant is per site, and is to be multiplied by both coverages. The adsorbate's atoms vibrate harmonically on a rigid slab, with imaginary modes and those under 50 cm⁻¹ raised to that, which understates the entropy of what is loosely bound.", "°C": [200, 300, 400], "forward": {"rev-vdW-DF2_zero_point_change_to_the_top_eV": -0.18, "rev-vdW-DF2_prefactor_over_the_top_at_300_°C_per_s": "6.8e+12", "log10_rate_constant_per_s": {"rev-vdW-DF2": [11.9, 12.1, 12.3], "r²SCAN+rVV10": [13.0, 13.1, 13.1], "optB88-vdW": [11.9, 12.1, 12.3], "RPBE": [10.4, 10.9, 11.2], "range": [2.6, 2.2, 1.9], "range_without_RPBE": [1.1, 1.0, 0.8]}}, "backward": {"rev-vdW-DF2_zero_point_change_to_the_top_eV": -0.03, "rev-vdW-DF2_prefactor_over_the_top_at_300_°C_per_s": "4.6e+12", "log10_rate_constant_per_s": {"rev-vdW-DF2": [1.3, 3.3, 4.7], "r²SCAN+rVV10": [1.5, 3.5, 5.0], "optB88-vdW": [-0.5, 1.8, 3.5], "RPBE": [1.1, 3.1, 4.5], "range": [2.0, 1.7, 1.5], "range_without_RPBE": [2.0, 1.7, 1.5]}}, "from_the_gas": {"about": "Of an ideal gas that is trapped at every collision, and then either leaves or takes this step, on 15 sites a nm².", "collisions_per_site_and_s_at_10_Pa": [8100.0, 7300.0, 6800.0], "log10_chance_per_collision": {"rev-vdW-DF2": [0.0, 0.0, 0.0], "r²SCAN+rVV10": [0.0, 0.0, 0.0], "optB88-vdW": [0.0, 0.0, 0.0], "RPBE": [-1.6, -2.4, -2.9], "range": [1.6, 2.4, 2.9], "range_without_RPBE": [0.0, 0.0, 0.0]}}}, "in_rev-vdW-DF2": {"apart": {"Hacac*": "O to 1 Al (×2); C to 1 Al", "acac*": "C to 1 Al (×2); O to 2 Al; O to 1 Al", "H*": "H to 1 Al"}, "along_the_path": {"before": {"eV_against_the_top_on_the_structures_mesh": -0.19, "parting_O14–H15_Å": 1.01, "bonded": "C to 1 Al; O to 2 Al; O to 1 Al"}, "top": {"eV_against_the_top_on_the_structures_mesh": 0.0, "parting_O14–H15_Å": 1.27, "bonded": "C to 1 Al; O to 2 Al; O to 1 Al"}, "after": {"eV_against_the_top_on_the_structures_mesh": -0.93, "parting_O14–H15_Å": 2.43, "bonded": "C to 1 Al; O to 2 Al; O to 1 Al; H to 2 Al"}}, "at_the_top": {"bonds_to_the_slab_Å": {"C5–Al(s)": [2.09], "O6–Al(s)": [1.86, 1.88], "O14–Al(s)": [1.89]}, "own_bonds_Å": {"C1–C5": 1.52, "C5–O6": 1.52, "C5–C7": 1.48, "C7–C9": 1.35, "C9–C10": 1.49, "C9–O14": 1.39}, "bader_charge_e": -2.54, "bader_charges_e": {"C1": 0.02, "C5": -0.18, "O6": -1.43, "C7": -0.04, "C9": 0.43, "C10": 0.04, "O14": -1.23}, "work_function_eV": {"clean": 4.06, "with_it": 3.73}, "largest_move_of_a_slab_atom_Å": 0.34, "wavenumbers_cm-1": "1228i 70 106 146 178 185 227 231 252 259 290 343 410 474 489 530 580 662 693 775 791 864 924 986 1011 1019 1056 1111 1149 1190 1294 1346 1364 1414 1420 1424 1431 1649 2903 2910 2963 2966 3000 3039 3069", "structure_Å": "C1 0.00 0.00 2.77; H2 0.67 -0.61 2.15; H3 -0.65 -0.70 3.32; H4 0.61 0.56 3.50; C5 -0.85 0.94 1.94; O6 0.10 1.89 1.21; C7 -1.79 1.69 2.81; H8 -2.28 1.07 3.56; C9 -2.12 2.99 2.81; C10 -3.09 3.65 3.74; H11 -3.93 4.10 3.18; H12 -3.50 2.92 4.45; H13 -2.60 4.46 4.30; O14 -1.55 3.88 1.91; H15 -2.39 4.64 1.32; Al(s) -1.85 0.11 0.30; Al(s) 1.18 1.08 -0.06; Al(s) -0.85 3.22 0.28"}}, "notes": ["No barrier was sought between the gas and its adsorbed state."], "notes_on_the_results": {"doubts": ["acac* moves an atom of the slab by 0.8 Å, so it doesn't simply lie on the face as that was cut."]}, "run_times": ["a search for a fragment's poses with the learned potential PET-MAD (103 atoms): 387 s on 16 vCPUs (AMD EPYC).", "a search for a step's saddles with the learned potential PET-MAD (103 atoms): 800 s on 16 vCPUs (AMD EPYC).", "rev-vdW-DF2 search for a saddle and its ends in our DFT code, with the learned potential PET-MAD choosing the steps (103 atoms): 669 s on 16 vCPUs (AMD EPYC).", "rev-vdW-DF2 relaxation of a slab in our DFT code (88 atoms): 45 s on 16 vCPUs (AMD EPYC).", "rev-vdW-DF2 single point on a slab in our DFT code, with a search for lower electronic states, 3 runs (88 to 103 atoms): 29 to 262 s each on 16 vCPUs (AMD EPYC).", "r²SCAN+rVV10 single point on a slab in our DFT code, with a search for lower electronic states, 2 runs (88 to 103 atoms): 112 to 167 s each on 16 vCPUs (AMD EPYC).", "optB88-vdW single point on a slab in our DFT code, with a search for lower electronic states, 2 runs (88 to 103 atoms): 32 to 70 s each on 16 vCPUs (AMD EPYC).", "RPBE single point on a slab in our DFT code, with a search for lower electronic states, 2 runs (88 to 103 atoms): 34 to 52 s each on 16 vCPUs (AMD EPYC).", "searches for saddles and their ends with a learned potential, and not DFT (103 atoms): 18 s on one shared H100.", "rev-vdW-DF2 force constants of an adsorbate by finite differences in our DFT code, 3 runs (103 atoms): 651 to 894 s each on 16 vCPUs (AMD EPYC)."]}